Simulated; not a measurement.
{"formula": "Fr2ZrTe3O12", "space_group": "R-3m", "property": "relaxed structure and formation energy", "method": {"name": "r²SCAN", "program": "our DFT code", "known_error": "On oxides and halides in our tests, it missed measured formation enthalpies by 0.07 eV per atom and volumes by 1% on average."}, "notes": ["A learned potential took the relaxation's first steps, and DFT finished it. No distortion of lower symmetry was looked for, except any that an order of spins or orbitals brings, so the crystal may be unstable against one.", "The values with spin–orbit coupling rest on a further run, with no atom moved. All the others leave it out. In our tests on six compounds, our DFT code and VASP differed by 0.01 eV per atom on average in the coupling's effect on the formation energy.", "The hull is built from a list of measured and predicted phases of these elements, in the same method. Most of those were relaxed by a learned potential and then loosely by DFT, which in a few left the potential's cell as it was.", "A label such as O1 counts that element's sites, in the structure's order.", "Our list of phases has no other structure of this formula, so none was compared.", "Nearly all the compounds of Fr from which the hull is built are copies of like elements' compounds, so a missing competing phase is likelier than usual.", "Francium has no stable isotope, so this crystal is radioactive.", "The gap in r²SCAN is typically 20 to 30% too narrow, by our tests."], "values": {"formation_energy_eV_per_atom": -1.765, "energy_above_hull_meV_per_atom": 0, "band_gap_eV": 2.43, "gap_is_direct": false, "least_direct_gap_eV": 2.92, "density_g_per_cm3": 6.59, "volume_Å3_per_atom": 15.57, "magnetic_order": "none", "formation_energy_with_spin_orbit_eV_per_atom": -1.752, "band_gap_with_spin_orbit_eV": 2.44, "least_direct_gap_with_spin_orbit_eV": 2.93, "dimensions_of_bonding": 3, "is_polar": false, "nearest_neighbours_Å": {"Te–O": 1.87, "Zr–O": 2.08, "Fr–O": 3.21}, "neighbours": {"Fr": "18 O (6 at 3.21 and 12 at 3.70 to 3.79 Å)", "Zr": "6 O at 2.08 Å [ZrO₆ octahedron]", "Te": "6 O (2 at 1.87 and 4 at 1.95 Å) [TeO₆ octahedron, angles 87 to 93°]", "O1": "2 Te at 1.95 Å (138° apart) and 1 Fr at 3.21 Å", "O2": "1 Te at 1.87 Å, 1 Zr at 2.08 Å (Te–O–Zr 140°) and 3 Fr (1 at 3.21 and 2 at 3.70 Å)"}, "lowest_mixture_of_other_formulas": [{"formula": "FrTe2O6", "space_group": "R-3m", "share_of_atoms": 0.667, "formation_energy_eV_per_atom": -1.271, "structure_is_by_analogy": true}, {"formula": "ZrO2", "space_group": "P2_1/c", "share_of_atoms": 0.167, "formation_energy_eV_per_atom": -3.742, "structure_is_from": "the Materials Project"}, {"formula": "Fr2TeO4", "space_group": "Pnma", "share_of_atoms": 0.13, "formation_energy_eV_per_atom": -1.484, "structure_is_by_analogy": true}, {"formula": "O2", "space_group": "C2/m", "share_of_atoms": 0.037, "formation_energy_eV_per_atom": -0.028, "structure_is_from": "the Materials Project"}], "energy_above_that_mixture_meV_per_atom": -100}, "structure": {"cell": {"a": 7.274, "c": 18.352}, "sites": [["Fr", "6c", 0, 0, 0.3739], ["Zr", "3a", 0, 0, 0], ["Te", "9d", 0.5, 0, 0.5], ["O", "18h", 0.13, 0.87, 0.1878], ["O", "18h", 0.1327, 0.8673, 0.9327]], "relaxed_in": "r²SCAN", "before_relaxation": {"source": "a guess, made by putting other elements into another crystal's structure, with its cell estimated from like compounds, by learned potentials and a fit to DFT's volumes", "space_group": "R-3m", "cell": {"a": 7.355, "c": 18.496}, "sites": [["Fr", "6c", 0, 0, 0.3729], ["Zr", "3a", 0, 0, 0], ["Te", "9d", 0.5, 0, 0.5], ["O", "18h", 0.1309, 0.8691, 0.1883], ["O", "18h", 0.133, 0.867, 0.9334]]}}, "notes_on_the_results": {"notes": ["Through its 6 O, Zr shares corners with 6 Te. Through its 6 O, Te shares corners with 2 Zr and 4 Te (Te–O–Te 138°). That count leaves out Fr.", "The formation energy is relative to bcc Fr (a calculated form, as the solid has never been made), ω-Zr (lower in r²SCAN than its usual form), trigonal Te and O₂ molecules.", "The relaxed crystal is itself among the listed phases, one built by analogy with a form of Cs₂ZrTe₃O₁₂.", "No moments survive from a start with parallel spins.", "The band gap is indirect, from a point near k = (0.14, 0.06, 1.46) to Γ. The least direct gap lies at Γ. Here k is in the reciprocal axes of the conventional cell."]}, "run_times": {"relaxation_and_ground_state": ["The learned potential PET-MAD, first guess at the structure, which DFT may not use (18 atoms): 16 s on 4 vCPUs (AMD EPYC).", "Our DFT code, r²SCAN single point, 3 runs (18 atoms): from 19 s (3×3×3 k-mesh) to 41 s (5×5×5 k-mesh) on 4 vCPUs (Intel Xeon), summing to 1.7 min.", "Our DFT code, r²SCAN relaxation (18 atoms, 50 k-points, 6 steps): 85 s on 4 vCPUs (Intel Xeon).", "Our DFT code, r²SCAN single point with band energies, 3 runs (18 atoms, 50 k-points): from 25 s (bands at 33 k-points) to 40 s (bands at 31 k-points) on 4 vCPUs (Intel Xeon), summing to 92 s.", "Our DFT code, r²SCAN+SOC single point with band energies (18 atoms, 3×3×3 k-mesh, bands at 10 k-points): 40 s on 16 vCPUs (Intel Xeon).", "Together these used 30 vCPU-minutes."]}}